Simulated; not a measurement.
{"formula": "Mg2HgCdSe4", "space_group": "I-42m", "property": "point defect", "of": {"defect": "Mg vacancy"}, "method": {"name": "HSE06 supercell at one k-point, with the atoms held where r²SCAN+rVV10 left them after a search in PBEsol, and corrected for its size", "program": "VASP 6.6.1, with our DFT code for the band gap and the permittivities, and pydefect 0.10.1 for the correction", "known_error": "This sort of defect wasn't checked systematically, but donors' levels deeper than 0.1 eV were 0.3 eV from measured ones on average, and anion vacancies' 0.5 eV; it binds localised holes less deeply than our study in r²SCAN, by up to 2 eV in the widest gaps."}, "notes": ["Charges from +4 to −2 were calculated, in a supercell of 48 atoms whose images lie 11.3 Å apart. There, at one mean-value k-point, away from Γ, VASP relaxed 33 defect structures with PBEsol, and then, with r²SCAN+rVV10, the best at each charge that the defect held. A relaxation stops, often at its first step in the second functional, once it is predicted to gain under 4 meV more in the first or 8 meV in the second, and that gain is counted. One that runs out of steps may have up to 50 meV left. The size correction (after Kumagai and Oba) uses a static permittivity of 9.5 to 10.3 by axis.", "The remaining notes are on the crystal's structure and ground state.", "The gap in r²SCAN+rVV10 is typically 20 to 30% too narrow, by our tests.", "With spin–orbit coupling a gap in r²SCAN+rVV10 is usually too narrow, so it needn't be nearer the real one than the gap without."], "caution": "Some of these results are doubtful; see the notes after them.", "structure": {"cell": {"a": 6.047, "c": 11.946}, "sites": [["Mg", "4d", 0, 0.5, 0.25], ["Hg", "2a", 0, 0, 0], ["Cd", "2b", 0, 0, 0.5], ["Se", "8i", 0.2481, 0.2481, 0.3686]], "relaxed_in": "r²SCAN+rVV10", "starting_structure": "a calculated one from the Alexandria database"}, "values": {"host_band_gap_eV": 1.98, "stable_charges": [3, 2, 0, -2], "further_charges_may_be_stable": true, "transition_levels": [{"charges": "+3/+2", "above_valence_band_eV": 0.02, "below_conduction_band_eV": 1.96}, {"charges": "+2/0", "above_valence_band_eV": 0.64, "below_conduction_band_eV": 1.34}, {"charges": "0/-2", "above_valence_band_eV": 1.01, "below_conduction_band_eV": 0.97}]}, "ground_state": {"method": "r²SCAN+rVV10", "program": "our DFT code", "energy_above_hull_meV_per_atom": 26, "magnetic_order": "none"}, "notes_on_the_results": {"notes": ["VASP then ran HSE06 on six of the defect's structures and on the perfect cell, with the atoms held. Those are the states that were stable in r²SCAN or might become so, and the hybrid hasn't tested any other charge. The valence-band top is the perfect cell's highest level, moved by r²SCAN's step from its k-point to the true top, and the gap of 2.0 eV is HSE06's by our DFT code. These values leave out spin–orbit coupling, which narrows the ground state's gap by 0.11 eV.", "As the Fermi level rises through the gap, the defect's charge goes from +3 to +2, then 0, then −2. (+3/+2) lies 0.02 eV above the valence-band top and 1.96 eV below the conduction-band bottom. (+2/0) lies 0.64 eV above the valence-band top and 1.34 eV below the conduction-band bottom. It takes more than one electron at once, and there the charge +1 lies at most 0.64 eV higher (which is what a free hole adds to the charge of 0), so the size of any negative U isn't known. (0/−2) lies 1.01 eV above the valence-band top and 0.97 eV below the conduction-band bottom. It takes more than one electron at once (negative U), and there the charge −1 lies 0.18 eV higher.", "Counting from the valence-band top, the study from r²SCAN+rVV10's energies, in the same gap, has (+2/0) at 0.53 eV; (0/−1) unsettled at 0.55 eV; (−1/−2) at 1.15 eV. That study's energy at a charge of −1 isn't plain r²SCAN's, whose self-interaction tends to spread a carrier. The trapped hole's energy is taken from its orbital, as calculated in the same structure without that carrier.", "At a charge of −2, its 4 nearest Se (at first 2.56 Å away) move about 0.2 Å inwards. At a charge of 0, its 4 nearest Se (at first 2.56 Å away) move by 0.2 to 0.6 Å inwards, and two Se have formed a bond of 2.41 Å. At a charge of +2, one Se atom nearby moves 3.2 Å, into the empty site, and then has 3 Se at 2.54 to 2.63 Å. At a charge of +3, with one unpaired electron and 89% of the atoms' spin on four Se, one Se atom nearby moves 2.8 Å, into the empty site, and then has 3 Se at 2.49 to 2.54 Å.", "With self-interaction taken out, the study in r²SCAN traps a hole 1.15 eV from the valence-band top, at a charge of −1. Methods can differ by half an eV or more on such a carrier, even on one structure.", "At a charge of 0 or above, the vacancy's holes can bond the anions around it in many ways. So further starting structures brought those anions together, or moved one towards the empty site. The most promising new structures, if any, were also relaxed in r²SCAN+rVV10, and count where it finds them clearly lower. A still lower one isn't ruled out. That near the valence-band top, and at so high a charge, (+3/+2) may not lie in the gap at all, given the error of the correction for the cell's size.", "At a charge of +2 and +3 it has in effect become Se on Mg's site beside a vacancy of Se. No barrier to that change was calculated, so a plain vacancy may persist, with other levels. Only the nearest neighbours are listed, so longer bonds may be left out."]}, "run_times": {"this_property": ["Our DFT code, r²SCAN single point, 2 runs (8 atoms): 9 s (75 k-points) and 14 s (200 k-points) on 4 vCPUs (AMD EPYC).", "Our DFT code, r²SCAN single point with band energies, 2 runs (8 atoms, 75 k-points): 8 s (bands at 3 k-points) and 26 s (bands at 49 k-points) on 4 vCPUs (AMD EPYC).", "Our DFT code, HSE06 single point with band energies (8 atoms, 75 k-points, bands at 1 k-point): 48 s on 16 vCPUs (AMD EPYC).", "Our DFT code, r²SCAN single point with band energies (8 atoms, 5×5×5 k-mesh, bands at 4 k-points): 7 s on 4 vCPUs (Intel Xeon 6975P-C).", "Our DFT code, r²SCAN DFPT Γ-point phonons, permittivity and Born charges with their ground state (8 atoms, 75 k-points, 7×7×7 k-mesh for the density and further k-points of its own for the field's response): 2.9 min on 4 vCPUs (Intel Xeon Platinum 8488C).", "pydefect, finite-size charge corrections, 46 runs: 2 to 3 s each on 4 vCPUs, summing to 98 s.", "Its runs, timed or not, include those on the perfect crystal, and the semilocal search for the defect's structures."]}}